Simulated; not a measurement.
{"formula": "Sc2Ni21B6", "space_group": "Fm-3m", "property": "orbital make-up of the electronic states", "method": {"name": "r²SCAN, with Löwdin's projections of the states", "program": "our DFT code", "known_error": "In our tests on 61 crystals, our DFT code and VASP agreed within 0.05 eV on a centre and 1 point on a share nine times in ten, but another choice of orbitals often changes a share by 10 to 60% of itself, and typically moves a centre by 0.1 eV, or by 0.3 for an early metal's d and 0.7 for a metal's p."}, "notes": ["Our DFT code projects the states on free atoms' orbitals, made orthogonal by Löwdin's method, and our own script averages over energy, so counts and shares are approximate.", "A shell's centre is the mean energy of the middle 80% of its filled states, over all its element's atoms, and its marks are the means around their 10% and 90% points. Its count includes its share of the bonds, so a formally empty shell has one too.", "Energies are from the Fermi level, and states are counted down to −12 eV, or −17 for Sc 3d and B 2p. A shell may have gaps between its marks, so its centre is a mean and needn't be a level. Weight in a distant band can pull a mark far out, and the centre too.", "Densities of states are of both spins, and are converged to about 5%, except beside narrow peaks and in dips. Those at the Fermi level are averaged over about 0.1 eV, so beside a steep edge they take in its tail.", "The rest of the states lies in shells that aren't named, such as most elements' outer s, or in no orbital, as between the atoms. Most metals' empty p shells aren't projected on, so their neighbours' counts and shares take in part of that weight.", "The d shell of Sc is wide enough to take in part of the neighbours' states, so its weight in the filled states and at the Fermi level can be too high."], "caution": "The crystal's structure or ground state is in some doubt; see the notes after the results.", "structure": {"cell": {"a": 10.463}, "sites": [["Sc", "8c", 0.25, 0.25, 0.25], ["Ni", "4a", 0, 0, 0], ["Ni", "32f", 0.3854, 0.3854, 0.3854], ["Ni", "48h", 0, 0.1691, 0.1691], ["B", "24e", 0.2708, 0, 0]], "relaxed_in": "r²SCAN", "starting_structure": "a measured one from the Crystallography Open Database"}, "values": {"filled_shells": {"Sc 3d": {"electrons_per_atom": 2.0, "centre_eV": -2.68, "lower_mark_eV": -5.1, "upper_mark_eV": -1.0}, "Ni 3d": {"electrons_per_atom": 8.8, "centre_eV": -2.15, "lower_mark_eV": -4.2, "upper_mark_eV": -0.6}, "B 2p": {"electrons_per_atom": 2.8, "centre_eV": -4.8, "lower_mark_eV": -6.6, "upper_mark_eV": -2.3}}, "states_at_the_fermi_level_per_eV_per_atom": 0.51, "mean_states_per_eV_per_atom_in_ranges_from_the_fermi_level": {"−1.5 to 0 eV": 1.61, "−0.3 to 0 eV": 0.75, "0 to 0.3 eV": 0.55, "0 to 1.5 eV": 0.35}, "shares_at_the_fermi_level_percent": {"Ni 3d": 80, "B 2p": 7, "Sc 3d": 3, "the rest": 10}, "states_at_the_fermi_level_per_eV_per_atom_of_its_element": {"Sc 3d": 0.2, "Ni 3d": 0.57, "B 2p": 0.18}}, "ground_state": {"method": "r²SCAN", "program": "our DFT code", "energy_above_hull_meV_per_atom": 0, "magnetic_order": "ferromagnetic"}, "notes_on_the_results": {"notes": ["Within 1.5 eV of the Fermi level the density of states, per eV and atom and averaged over about 0.1 eV, is highest (2.73) at −1.20 eV. It stays above half of that from −2.18 to −0.88 eV, which reaches beyond those 1.5 eV. Within 1.5 eV of the Fermi level it is lowest (0.14) at +1.25 eV.", "The remaining notes are on the crystal's structure and ground state.", "DFT often gives a metal weak moments that the real one lacks, so this one's may not be real."]}, "run_times": {"this_property": ["Our DFT code, r²SCAN single point with density of states, 2 runs (29 atoms, 11×11×11 k-mesh for the density of states, spin-polarised): 74 s (6×6×6 k-mesh) and 2.3 min (9×9×9 k-mesh) on 16 vCPUs (AMD EPYC)."]}}